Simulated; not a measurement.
{"molecule": "P(SiMe3)Cl2", "what": "The cross section and rate for the ionisation of dichloro(trimethylsilyl)phosphine by electrons, with its polarisability, in the gas", "formula": "C3H9Cl2PSi", "ligands": {"SiMe3": "trimethylsilyl"}, "about": "Each species is calculated as one molecule in vacuum, in its lowest form found. Molecules are chosen to fill series, and some have never been made.", "series": ["The ions of M(SiMe3)Cl2, in the gas", "The ions of PCl2X, in the gas", "The ions of P(SiMe3)X2, in the gas"], "method": {"structure": "The lowest form found of the neutral, a singlet, from starts that the learned potential OrbMol-v2 proposed. It was relaxed in ωB97X-D3(BJ), in PySCF.", "cross_section": "The binary-encounter-Bethe (BEB) model of Kim and Rudd (Phys. Rev. A 50, 3954), a formula with no fitted constant, on the binding and kinetic energies of Hartree–Fock orbitals from PySCF 2.15.1. Those are in def2-TZVP. The level with the largest share (95%) of the orbital that ωB97X-D3(BJ)'s ion lacks is moved to ωB97M-V's vertical ionisation energy, as is any that lies above that, and the others keep Hartree–Fock's energies, which are often too deep. The rates depend strongly on those levels, so they're rougher than the peak. It's the total over all the ions that a collision gives, but leaves out excitation followed by autoionisation. Orbitals of like energies are listed together. Atoms beyond Ne have that basis uncontracted, and SBKJC core potentials, after Huo and Kim (Chem. Phys. Lett. 319, 576). Ionisation from those cores is left out.", "on_G₀W₀'s_levels": "The same sum, on ωB97X-D3(BJ)'s orbitals in that basis, with their binding energies from PySCF's G₀W₀ (density-fitted, by analytic continuation), and with no level moved. Each estimates a band of the photoelectron spectrum, without spin–orbit coupling, though beyond about 20 eV a real band often breaks up into satellites. Levels that DFT puts deeper than 40 eV only keep DFT's energies, and are marked so. A level's make-up is Löwdin's, in the free atoms' orbitals.", "dipole_and_polarisability": "ωB97M-V without its VV10 term, in PySCF, with all electrons in x2c-TZVPPall and diffuse functions. The polarisability is the electronic part alone, from the dipole in small static fields."}, "checks_against_measurements": ["On 13 measured peak cross sections of main-group molecules (etchants, CO2 and halides of Si, Ga, Ge and Sn), BEB on Hartree–Fock's levels is off by a mean of 1.54 Å² (20.6%), and it misses the limits that were set beforehand (20% in values, 50% in their differences, and 85% of those with the right sign). Its mean signed error is -9.8%, and its largest is 3.71 Å². Its differences between related molecules are 38% off, and 10 of the 11 that are clearly not zero have the right sign. On those 13, BEB on G₀W₀'s levels is off by 22.7%, and misses the limits too. On 7 more (alcohols, oxides of nitrogen and C2H2), which are too few to judge, the two are off by 12.5% and 20.6%, or 16.1% and 19.5% with a rough value for SiMe4.", "The rates, and the cross sections away from the peak, aren't checked.", "On 240 measured photoelectron bands up to 20 eV, of 50 small closed-shell molecules with no metal (matched in order), G₀W₀ is off by a mean of 0.24 eV (1.6%) and at most 1.0 eV, which passes the limit of 3% that was set beforehand. On 58 measured first bands of closed shells, many with heavy atoms, G₀W₀ is off by a mean of 0.15 eV (1.3%) and at most 0.5 eV, which passes the limit of 3% that was set beforehand. Radicals' aren't checked.", "On 16 measured polarisabilities (of hydrides, halides, three metallocenes and OsO4), ωB97M-V is off by a mean of 0.31 Å³ (3.6%), which passes the limit of 6% that was set beforehand, as do its trends. It had no case like this one, so this counts as unchecked."], "vertical_ionisation_energy_eV": {"ωB97M-V": 8.71, "PBE0-D3(BJ)": 8.56, "r²SCAN-D4": 8.42, "B2GP-PLYP-D3(BJ)": 8.67, "CCSD(T)": 8.8}, "Hartree–Fock_orbitals_[binding_eV,kinetic_eV,electrons]": [[9.4, 21.0, 2, "moved to the ionisation energy"], [11.8, 25.0, 2], [12.3, 26.5, 6], [12.9, 24.2, 2], [13.8, 22.7, 2], [14.2, 21.2, 2], [14.9, 25.9, 4], [15.3, 23.6, 4], [15.7, 23.5, 4], [16.0, 22.0, 2], [17.4, 19.3, 2], [21.6, 14.8, 2], [25.5, 33.0, 4], [26.7, 27.8, 2], [29.6, 14.9, 2], [30.9, 12.3, 2], [305.2, 435.9, 6]], "BEB_cross_section_Å²": {"10 eV": 0.306, "12 eV": 0.792, "15 eV": 2.72, "20 eV": 7.77, "30 eV": 14.7, "50 eV": 20.2, "70 eV": 21.1, "100 eV": 20.2, "200 eV": 15.6, "500 eV": 8.9, "1000 eV": 5.33}, "its_peak": {"eV": 69, "Å²": 21.1}, "BEB_rate_coefficient_for_Maxwellian_electrons_m³_per_s": {"kT = 2 eV": {"value": 5.4e-16, "with_the_methods'_highest_and_lowest_ionisation_energies": [5.2e-16, 6.2e-16]}, "kT = 3 eV": {"value": 4.2e-15, "with_the_methods'_highest_and_lowest_ionisation_energies": [4.1e-15, 4.5e-15]}, "kT = 5 eV": {"value": 2.8e-14, "with_the_methods'_highest_and_lowest_ionisation_energies": [2.8e-14, 2.9e-14]}, "kT = 10 eV": {"value": 1.5e-13, "with_the_methods'_highest_and_lowest_ionisation_energies": [1.5e-13, 1.5e-13]}}, "on_G₀W₀'s_levels": {"G₀W₀_levels_[binding_eV,kinetic_eV,electrons,make-up]": [[8.9, 21.7, 2, "46% P 3p, 31% Cl 3p"], [11.1, 26.1, 2, "38% Cl 3p, 30% C 2p"], [11.4, 27.0, 4, "54% Cl 3p, 32% C 2p"], [11.6, 26.3, 2, "41% C 2p, 29% Cl 3p"], [11.9, 24.6, 2, "87% Cl 3p"], [12.8, 23.0, 2, "54% Cl 3p"], [13.2, 21.9, 2, "54% Cl 3p"], [14.0, 26.7, 4, "54% C 2p, 36% H 1s"], [14.4, 23.7, 4, "42% C 2p, 25% H 1s"], [14.7, 22.5, 2, "34% Cl 3p, 31% C 2p"], [14.9, 22.9, 4, "54% C 2p, 30% H 1s"], [16.0, 19.5, 2, "39% C 2p, 20% Si 3s"], [19.1, 15.4, 2, "40% P 3s, 21% Cl 3p"], [22.4, 33.9, 4, "52% C 2s, 37% H 1s"], [23.3, 27.6, 2, "47% C 2s, 31% H 1s"], [25.0, 15.0, 2, "87% Cl 3s"], [26.1, 12.1, 2, "69% Cl 3s"], [279.2, 435.5, 6, "99% C 1s", "DFT's"]], "BEB_cross_section_Å²": {"10 eV": 0.229, "12 eV": 0.936, "15 eV": 3.64, "20 eV": 9.51, "30 eV": 17.3, "50 eV": 23.0, "70 eV": 23.7, "100 eV": 22.5, "200 eV": 17.1, "500 eV": 9.72, "1000 eV": 5.8}, "its_peak": {"eV": 66, "Å²": 23.7}, "BEB_rate_coefficient_for_Maxwellian_electrons_m³_per_s": {"kT = 2 eV": 6.3e-16, "kT = 3 eV": 5.1e-15, "kT = 5 eV": 3.4e-14, "kT = 10 eV": 1.7e-13}, "agreement": "Its first level, at 8.95 eV, is 3% above ωB97M-V's vertical ionisation energy. Its peak is 12% above that on Hartree–Fock's levels, and its rate at kT = 3 eV is 21% above theirs."}, "in_ωB97M-V": {"dipole_moment_D": 2.76, "mean_polarisability_Å³": 17.6}, "atoms_in_ωB97X-D3(BJ)_Å": "P 0.000 0.000 0.000; C -3.220 0.292 -0.675; Si -1.721 -0.582 -1.367; C -1.872 -2.437 -1.209; C -1.359 -0.061 -3.117; H -3.091 1.384 -0.713; H -3.407 0.003 0.371; H -4.116 0.034 -1.263; H -0.955 -2.938 -1.558; H -2.053 -2.739 -0.165; H -2.714 -2.804 -1.819; H -2.199 -0.347 -3.772; H -1.224 1.028 -3.185; H -0.446 -0.547 -3.493; Cl 0.097 1.979 -0.584; Cl 1.497 -0.852 -1.141", "run_times": ["ωB97X-D3(BJ) relaxations of a neutral species, with its vibrations, and its single points in four functionals and with spin–orbit coupling, and its ions at that structure, its Hartree–Fock orbitals and its dipole in small fields, in PySCF (16 atoms): 600 s on 8 vCPUs (AMD EPYC).", "ωB97X-D3(BJ) single points of a neutral and its cation, with the neutral's Hartree–Fock orbitals and G0W0 levels, in PySCF (16 atoms): 143 s on 8 vCPUs (AMD EPYC)."]}